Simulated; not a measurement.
{"formula": "CdGe2O5", "space_group": "P-1", "property": "band gap", "method": {"name": "HSE06, without phonons or spin–orbit coupling, but for the values that name the coupling", "program": "dft", "known_error": "In our tests on 31 oxides and halides of Zn, Cd, Ga, In, Ge, Sn or Sb, HSE06's gap was nearly always narrower than the measured one, by 0.55 eV on average."}, "notes": ["Coordinates of k are in the reciprocal axes of the conventional cell."], "structure": {"cell": {"a": 5.347, "b": 5.537, "c": 6.925, "alpha": 105.39, "beta": 102.05, "gamma": 106.88}, "sites": [["Cd", "2i", 0.3384, 0.6894, 0.2326], ["Ge", "1a", 0, 0, 0], ["Ge", "1b", 0, 0, 0.5], ["Ge", "2i", 0.3136, 0.6802, 0.749], ["O", "2i", 0.0645, 0.6765, 0.8799], ["O", "2i", 0.0848, 0.9441, 0.2513], ["O", "2i", 0.2767, 0.3546, 0.6006], ["O", "2i", 0.2907, 0.8734, 0.5878], ["O", "2i", 0.3767, 0.2199, 0.0503]], "relaxed_in": "r²SCAN", "starting_structure": "a calculated one from the Materials Project"}, "values": {"band_gap_eV": 3.61, "gap_type": "indirect", "valence_top_at": "zone-boundary point k = (0.5, 0, 0)", "conduction_bottom_at": "Γ", "least_direct_gap_eV": 3.76, "least_direct_gap_at": "Γ", "band_gap_with_spin_orbit_eV": 3.61}, "ground_state": {"method": "r²SCAN", "program": "dft", "energy_above_hull_meV_per_atom": 7, "band_gap_eV": 2.45, "magnetic_order": "none"}, "notes_on_the_results": {"notes": ["Spin–orbit coupling doesn't change the gap in r²SCAN on this structure, and so is taken not to change HSE06's."]}, "run_times": {"this_property": ["HSE06 single point with band energies (16 atoms, 60 k-points, bands at 6 k-points): 32 s on 16 vCPUs (AMD EPYC).", "r²SCAN+SOC single point with band energies (16 atoms, 60 k-points, with a search for the band edges over many further k-points): 20 s on 16 vCPUs (AMD EPYC).", "Together these used 14 vCPU-minutes.", "Of these, the runs added for a study of the band edges with spin–orbit coupling (methods run: r²SCAN+SOC) used 5.3 vCPU-minutes.", "A calculation may also rest on runs that weren't added for it."]}}